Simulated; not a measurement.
{"fragment": "Al(CH3CH(CH2)CH3)3I", "formula": "AlC12H27I", "abbreviations": {"CH3CH(CH2)CH3": "isobutyl, C4H9"}, "face": "γ-TiAl(110)", "about": "Part of a network of reactions for the thermal atomic layer deposition of TiAl on itself. The slab was cut from the crystal at rev-vdW-DF2's lattice (a = 2.808, c = 4.064 Å), and is 8.4 Å thick, with its lowest 57% of atoms held and Al outermost. Its indices are those of the usual four-atom cell, whose a is √2 times that one. In rev-vdW-DF2 it had the lowest surface energy, by only 1 to 3%, of 8 endings of 5 low-index faces that aren't polar, each in its smallest cell, at chemical potentials midway between those of the film's equilibria with its two neighbouring solids. In rev-vdW-DF2's tests of this slab with Cl, CO and an adatom, a finer k-mesh than the energies' moved an energy of adsorption by up to 0.02 eV (1.3%), a wider cell (where the site was the same) by 0.02 eV (1.4%), and more held layers by 0.09 eV (6.0%), where the percentages are of those energies' mean size. The film is taken to be this form of the crystal, though it may grow in another, or be amorphous. The clean slab has no moment in rev-vdW-DF2, but r²SCAN+rVV10 has a magnetic state that is 5 meV an atom lower, which isn't used.", "method": "Plane-wave PAW DFT. rev-vdW-DF2 made the structures and vibrations, from starts that learned potentials proposed, and r²SCAN+rVV10, optB88-vdW and RPBE are single points on those structures. optB88-vdW is close kin to rev-vdW-DF2, so their agreement shows little, and RPBE has no dispersion, so it binds large fragments too weakly. A star marks what is adsorbed. Each fragment is alone in its cell on a clean face, where a film that grows is crowded and rough. Energies are electronic, with no zero-point energy unless they say so. The slab is Al64Ti48, with its lowest 64 atoms held, in a cell of 1.83 nm² by 30 Å, with a dipole correction. Its k-mesh is 2×2 shifted for structures and 2×2 shifted for energies, which are extrapolated from a Gaussian smearing of 0.2 eV. Each energy had a search for lower electronic states. rev-vdW-DF2's also tested for a magnet, and the other methods have spin only where it found one. Free molecules and solids were relaxed in rev-vdW-DF2 too, in cells and meshes of their own, and each method has one cutoff for them and the slab. Atoms count as bonded within 1.22 times the sum of their covalent radii plus 0.1 Å, and hollows of different stacking aren't told apart. Wavenumbers are with the slab held still, so by the reduced mass the stretch of a bond to one of its atoms is too low, by up to about half where that atom is much the lighter.", "search": "The learned potential PET-MAD relaxed 112 starts, which were made by docking it at random sites. It then tried 96 changes to the lowest. Another learned potential relaxed 144 more starts. DFT relaxed 4 of the proposed structures.", "known_errors": ["Against 9 binding energies of H, O and small molecules on Ru, Rh and Ir, derived from measurements, the mean absolute error was 0.33 eV (29% of the mean size) in rev-vdW-DF2, 0.49 (43%) in r²SCAN+rVV10, 0.33 (29%) in optB88-vdW and 0.29 (25%) in RPBE. In rev-vdW-DF2, all of them were too strong. RPBE's error is mostly that of NH₃ and two alkanes, which it binds too weakly or not at all. In rev-vdW-DF2, 7 differences between them of over 0.2 eV (0.61 on average) were 25% off, and 100% had the right sign. So rev-vdW-DF2 missed our pass mark (0.2 eV and 25%, with differences under 50% off and 85% right in sign). Trends between faces are barely tested. No measured case had a halogen, a precursor or a large ligand, or was on Mo or a compound.", "In all 26 whole reactions that were checked against tabulated enthalpies (of metal halides, carbonyls and RuO₄), all four methods put the way from the gaseous precursor to the film too far uphill, by a mean 1.6 to 1.9 eV a molecule (47% to 57% of the mean size). Their spread doesn't show this error, and how it's shared among the steps is unknown.", "A random 75 early fragments were searched again, about three times as hard and from another seed. In rev-vdW-DF2 that found a state over 0.1 eV lower (3% of a mean formation energy) in 6 of them, by at most 0.8 eV. The larger ones among them had had about 50 to 65 starts on PET-MAD, where later ones have 112."], "first_starts_that_became_something_else_on_PET-MAD": {"Al(CH3CH(CH2)CH3)3* + I*": 14, "Al(CH3CH(CH2)CH3)2* + CH3CH(CH2)CH3* + I*": 10, "Al(CH3CH(CH2)CH3)* + 2 CH3CH(CH2)CH3* + I*": 4, "Al(CH3CH(CH2)CH3)I* + 2 CH3CH(CH2)CH3*": 1, "others": 1}, "formation_energy_eV": {"reaction": "Al(solid) + 12 CH4(g) + HI(g) → Al(CH3CH(CH2)CH3)3I* + 11 H2(g)", "rev-vdW-DF2": 5.2, "r²SCAN+rVV10": 6.07, "optB88-vdW": 4.73, "RPBE": 8.72, "range": "3.99 eV, 65% of their mean size (1.34 eV without RPBE)", "signs": "agree"}, "in_rev-vdW-DF2": {"bonded": "I to 1 Al", "bonds_to_the_slab_Å": {"I41–Al(s)": [2.76]}, "own_bonds_Å": {"Al1–C2": 2.04, "C2–C5": 1.53, "C5–C7": 1.53, "C5–C11": 1.53, "Al1–C15": 2.0, "C15–C18": 1.54, "C18–C20": 1.53, "C18–C24": 1.53, "Al1–C28": 1.99, "C28–C31": 1.54, "C31–C33": 1.53, "C31–C37": 1.53, "Al1–I41": 2.86}, "bader_charge_e": -0.9, "bader_charges_e": {"Al1": 2.22, "C2": -0.66, "C5": 0.07, "C7": 0.01, "C11": 0.02, "C15": -0.65, "C18": 0.08, "C20": 0.02, "C24": 0.0, "C28": -0.66, "C31": 0.09, "C33": 0.03, "C37": 0.02, "I41": -0.73}, "work_function_eV": {"clean": 4.27, "with_it": 4.58}, "largest_move_of_a_slab_atom_Å": 0.2, "poses_and_their_eV_above_it_on_the_structures_mesh": [["I to 1 Al", 0.0], ["I to 2 Al", 0.07]], "structure_Å": "Al1 0.00 0.00 4.01; C2 0.17 -1.59 2.73; H3 0.62 -1.02 1.88; H4 -0.88 -1.87 2.49; C5 1.01 -2.81 3.08; H6 1.10 -3.47 2.16; C7 2.44 -2.45 3.48; H8 2.46 -1.85 4.40; H9 3.05 -3.36 3.65; H10 2.94 -1.86 2.69; C11 0.32 -3.69 4.12; H12 -0.68 -4.00 3.78; H13 0.20 -3.15 5.08; H14 0.91 -4.60 4.33; C15 -1.61 1.11 3.61; H16 -1.43 1.77 2.73; H17 -1.74 1.80 4.46; C18 -2.93 0.35 3.40; H19 -2.86 -0.19 2.42; C20 -3.17 -0.71 4.47; H21 -3.21 -0.25 5.47; H22 -2.37 -1.47 4.49; H23 -4.13 -1.24 4.31; C24 -4.13 1.30 3.31; H25 -5.06 0.76 3.06; H26 -4.28 1.81 4.28; H27 -3.96 2.09 2.56; C28 0.53 -0.24 5.91; H29 1.13 -1.16 6.02; H30 -0.42 -0.46 6.44; C31 1.25 0.90 6.66; H32 2.20 1.11 6.14; C33 1.58 0.50 8.10; H34 2.20 -0.41 8.12; H35 0.66 0.30 8.66; H36 2.13 1.30 8.62; C37 0.42 2.19 6.64; H38 0.93 2.99 7.21; H39 -0.56 2.02 7.11; H40 0.26 2.57 5.62; I41 2.11 1.62 2.95; Al(s) 1.98 1.44 0.19"}, "run_times": ["a search for a fragment's poses with the learned potential PET-MAD (153 atoms): 2,111 s on 16 vCPUs (Intel Xeon).", "relaxations with a learned potential, and not DFT (153 atoms): 40 s on one shared H100.", "rev-vdW-DF2 relaxation of a slab, 5 runs (112 to 153 atoms): 58 to 600 s each on 16 vCPUs (AMD EPYC).", "rev-vdW-DF2 single point on a slab, with a search for lower electronic states, 3 runs (112 to 153 atoms): 33 to 863 s each on 16 vCPUs (AMD EPYC).", "r²SCAN+rVV10 single point on a slab, with a search for lower electronic states, 2 runs (112 to 153 atoms): 129 to 168 s each on 16 vCPUs (AMD EPYC).", "optB88-vdW single point on a slab, with a search for lower electronic states, 2 runs (112 to 153 atoms): 51 to 180 s each on 16 vCPUs (AMD EPYC, Intel Xeon).", "RPBE single point on a slab, with a search for lower electronic states, 2 runs (112 to 153 atoms): 67 to 94 s each on 16 vCPUs (Intel Xeon).", "rev-vdW-DF2 force constants of an adsorbate by finite differences in the DFT code, 7 runs (153 atoms): 961 to 2,609 s each on 16 vCPUs (AMD EPYC, Intel Xeon)."]}